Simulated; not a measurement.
{"formula": "SrCaSn", "space_group": "Pnma", "property": "point defect", "of": {"defect": "Ca on Sr's site"}, "method": {"name": "r²SCAN supercell at one k-point, searched from several starting structures in PBEsol, corrected for its size, and set against HSE06's band edges", "program": "VASP 6.6.1, with our DFT code for the band edges and the permittivity, and pydefect 0.10.1 for the correction"}, "notes": ["Charges from +2 to −2 were calculated, in a supercell of 48 atoms whose images lie 12.8 Å apart. There, at one mean-value k-point, away from Γ, VASP relaxed 15 defect structures with PBEsol, and then, with r²SCAN, the best at each charge that the defect held. A relaxation stops, often at its first step in the second functional, once it is predicted to gain under 4 meV more in the first or 8 meV in the second, and that gain is counted. One that runs out of steps may have up to 50 meV left. The size correction (after Kumagai and Oba) uses a static permittivity of 22 to 23 by axis.", "An electron that might trap itself beside it wasn't sought. Only the nearest neighbours are listed, so longer bonds may be left out."], "values": {"host_band_gap_eV": 0.67, "stable_charges": [0], "transition_levels": [], "formation_energy_with_fermi_level_at_valence_band_top_eV": {"0": 0.06}, "formation_energy_with_fermi_level_in_mid_gap_eV": 0.06, "growth_for_these_energies": {"favours_the_defect": "most", "chemical_potentials_from_elements_at_0_K_eV": {"Ca": 0.0, "Sr": -0.13}, "in_equilibrium_with": ["solid Ca₂Sn from the Materials Project"]}, "opposite_growth": {"chemical_potentials_from_elements_at_0_K_eV": {"Ca": -0.17, "Sr": 0.0}, "in_equilibrium_with": ["solid Sr₂Sn from the Materials Project"], "adds_to_formation_energy_eV": 0.29}}, "structure": {"cell": {"a": 8.455, "b": 5.17, "c": 9.609}, "sites": [["Sr", "4c", 0.0211, 0.25, 0.1821], ["Ca", "4c", 0.1488, 0.25, 0.5714], ["Sn", "4c", 0.2652, 0.25, 0.8916]], "relaxed_in": "r²SCAN", "starting_structure": "a measured one from the Crystallography Open Database"}, "ground_state": {"method": "r²SCAN", "program": "our DFT code", "energy_above_hull_meV_per_atom": 0, "magnetic_order": "none"}, "notes_on_the_results": {"notes": ["Aligned by the mean electrostatic potential, HSE06's valence-band top lies 0.08 eV below r²SCAN's, and its conduction-band bottom 0.01 eV below r²SCAN's, whose gap is 0.59 eV with the supercell's settings. These values leave out spin–orbit coupling, which narrows the ground state's gap by 0.04 eV. Unless it is said below, a deep level stays put while those edges move, so its depth changes by that edge's shift.", "The defect is neutral at every Fermi level, with no level in the gap.", "At a charge of 0, it has 5 Sn at 3.36 to 3.76 Å and 6 Ca at 3.79 to 3.93 Å, where Sr had 5 Sn at 3.47 to 3.74 Å and 6 Ca at 3.79 to 3.98 Å.", "The remaining notes are on the crystal's structure and ground state.", "At its size, the gap in r²SCAN is typically 20 to 40% too narrow, by our tests, and can be under half the real one."], "on_the_method": {"known_error": "This sort of defect wasn't checked systematically, but donors' levels deeper than 0.1 eV were 0.4 eV from measured ones on average, and anion vacancies' 0.6 eV; formation energies were 0.5 eV off for Schottky and Frenkel pairs, nearly all in halides, and a like calculation of neutral oxygen vacancies was 0.8 eV off."}}, "run_times": {"this_property": ["Our DFT code, r²SCAN single point, 2 runs (12 atoms): 11 s (24 k-points) and 19 s (90 k-points) on 4 vCPUs (AMD EPYC).", "Our DFT code, HSE06 single point with band energies (12 atoms, 54 k-points, bands at 4 k-points): 2.5 min on 32 vCPUs (AMD EPYC).", "Our DFT code, r²SCAN single point with band energies (12 atoms, 54 k-points, bands at 4 k-points): 13 s on 4 vCPUs (AMD EPYC).", "Our DFT code, r²SCAN DFPT Γ-point phonons, permittivity and Born charges with their ground state (12 atoms, 90 k-points, further k-points of its own for the field's response): 2.3 min on 16 vCPUs (AMD EPYC).", "pydefect, finite-size charge corrections, 12 runs: 2 to 3 s each on 4 vCPUs (AMD EPYC), summing to 29 s.", "Its runs, timed or not, include those on the perfect crystal, and any on an element, but not those behind its hull of competing phases."]}}